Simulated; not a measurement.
{"formula": "LuCu2Si2", "space_group": "I4/mmm", "property": "surface energy and work function", "of": {"face": "(1 0 3)", "termination": "Cu, with Si at 0.25 Å beneath it as cut"}, "method": {"name": "r²SCAN on a slab", "program": "dft", "known_error": "In our r²SCAN tests, work functions were 0.2 eV too low on average and up to 0.7 (37 faces of 16 crystals), and five elements' mean surface energies within 21% of measurement; compounds' are untested."}, "notes": ["The surface stress is rough: in our test on one face of a metal, it went from 0.8 to 1.9 N/m with the mesh and the thickness.", "The slab is bare and stoichiometric. A learned potential (PET-OMat) chose its cut and starting positions, from which r²SCAN relaxed it. A reconstruction may have been missed, and no other thickness was tried."], "values": {"surface_energy_J_per_m2": 1.45, "work_function_eV": 4.37, "tensile_surface_stress_averaged_over_directions_N_per_m": 0.9, "outer_atoms_move_out_from_slab_middle_A": {"Cu": -0.3}}, "structure": {"cell": {"a": 3.889, "c": 9.936}, "sites": [["Lu", "2a", 0, 0, 0], ["Cu", "4d", 0, 0.5, 0.25], ["Si", "4e", 0, 0, 0.3837]], "relaxed_in": "r²SCAN", "starting_structure": "a calculated one from the Materials Project", "slab": {"atoms": 30, "thickness_A": 15.1, "surface_cell": {"a": 3.89, "b": 7.91, "gamma": 104.2}}}, "ground_state": {"method": "r²SCAN", "program": "dft", "energy_above_hull_meV_per_atom": 0, "magnetic_order": "none"}, "notes_on_the_results": {"notes": ["The cut breaks 20.1 Lu–Cu (3.15 Å), 13.4 Lu–Si (2.98 Å), 6.7 Cu–Cu (2.75 Å), 6.7 Cu–Si (2.35 Å) and 3.4 Si–Si (2.31 Å) bonds per nm², for the two new faces together."]}, "run_times": {"this_property": ["The learned potential PET-OMat, first guess at the structure, which DFT may not use (5 atoms): 16 s on 4 vCPUs (AMD EPYC).", "The learned potential PET-OMat, screening and relaxations of candidate slabs, 3 runs (at most 112 atoms): from 32 s (1 face) to 2.2 min (12 faces) on 16 vCPUs, summing to 3.3 min.", "r²SCAN relaxation in a fixed cell, 5 runs (cell with vacuum): from 20 s (15 atoms, 100 k-points, 4 steps) to 2.0 min (30 atoms, 50 k-points, 5 steps) on 16 vCPUs (Intel Xeon), summing to 5.9 min.", "r²SCAN single point, 6 runs: from 29 s (10 atoms, 1,372 k-points) to 2.2 min (40 atoms, 84 k-points, cell with vacuum) on 16 vCPUs, summing to 6.7 min.", "r²SCAN single point, 4 runs: from 19 s (5 atoms, 14×14×14 k-mesh) to 1.9 min (5 atoms, 2,548 k-points) on 4 vCPUs (Intel Xeon), summing to 4.3 min.", "Together these used 4.5 vCPU-hours.", "These runs were for 5 cuts of its faces together."]}}